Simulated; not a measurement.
{"formula": "CsPuCl14", "space_group": "C2", "property": "electric field gradients and quadrupole couplings", "method": {"name": "r²SCAN+rVV10", "program": "dft", "known_error": "In our tests on 74 crystals, none a known magnet or with a U, 83 quadrupole couplings lay typically 10% from the measured ones, but small ones can be far off, and in four salts with nearly degenerate d orbitals Fe's Mössbauer splittings were mostly 1.6 to 3 times too large."}, "notes": ["The gradients are for atoms at rest. Vzz is the tensor's principal value of largest size. A coupling is the size of eQVzz/h, for the isotope's tabulated quadrupole moment Q (Stone, IAEA, INDC(NDS)-0833, 2021). A site's number counts its element's sites in the structure's order.", "Spin–orbit coupling is left out, which can move the gradients at and beside Pu. In our tests it moved some heavy elements' by next to nothing, and Bi's in Bi₂Se₃ by over half.", "The gradients are those of the magnetic state, whose order, uneven filling of the orbitals or slight distortion can give a site a gradient or an asymmetry that the structure's symmetry forbids. Where it makes a site's atoms differ, the largest is given. An NQR line leaves out the hyperfine field of that order, which would split it.", "The remaining notes are on the crystal's structure and ground state.", "A partly filled 5f shell has several states in r²SCAN, and a calculation can end in one that is up to 0.1 eV per atom above the lowest, with another gap and another ranking of the magnetic orders.", "r²SCAN+rVV10 can give a metal moments that are too large, or that the real one lacks, and can choose the wrong order."], "caution": "Some of these results are doubtful; see the notes after them.", "structure": {"cell": {"a": 9.288, "b": 14.278, "c": 7.409, "beta": 100.44}, "sites": [["Cs", "2a", 0, 0, 0], ["Pu", "2a", 0, 0.6721, 0], ["Cl", "2b", 0, -0.054, 0.5], ["Cl", "2b", 0, 0.4494, 0.5], ["Cl", "4c", 0.055, 0.2297, 0.7979], ["Cl", "4c", 0.104, 0.6748, 0.3326], ["Cl", "4c", 0.1288, 0.1803, 0.3586], ["Cl", "4c", 0.1843, 0.7964, 0.9499], ["Cl", "4c", 0.1584, 0.5408, 0.9319], ["Cl", "4c", 0.2546, 0.9144, 0.4916]], "relaxed_in": "r²SCAN+rVV10", "starting_structure": "a calculated one from the Alexandria database"}, "values": {"sites": {"Cs": {"Vzz_1e21_V_per_m2": -7.96, "asymmetry": 0.74, "isotope": "133Cs", "quadrupole_coupling_size_MHz": 0.66, "highest_NQR_line_MHz": 0.133}, "Pu": {"Vzz_1e21_V_per_m2": null}, "Cl1": {"Vzz_1e21_V_per_m2": 43.7, "asymmetry": 0.11, "Vzz_axis": "along a (towards a neighbouring Cl)", "isotope": "35Cl", "quadrupole_coupling_size_MHz": 86.3, "highest_NQR_line_MHz": 43.3}, "Cl2": {"Vzz_1e21_V_per_m2": 48.5, "asymmetry": 0.33, "Vzz_axis": "along a", "isotope": "35Cl", "quadrupole_coupling_size_MHz": 95.8, "highest_NQR_line_MHz": 48.8}, "Cl3": {"Vzz_1e21_V_per_m2": 53.9, "asymmetry": 0.04, "Vzz_axis": "towards a neighbouring Cl", "isotope": "35Cl", "quadrupole_coupling_size_MHz": 106, "highest_NQR_line_MHz": 53.2}, "Cl4": {"Vzz_1e21_V_per_m2": 9.87, "asymmetry": 0.08, "Vzz_axis": "towards a neighbouring Pu", "isotope": "35Cl", "quadrupole_coupling_size_MHz": 19.5, "highest_NQR_line_MHz": 9.76}, "Cl5": {"Vzz_1e21_V_per_m2": 52.7, "asymmetry": 0.04, "Vzz_axis": "towards a neighbouring Cl", "isotope": "35Cl", "quadrupole_coupling_size_MHz": 104, "highest_NQR_line_MHz": 52.1}, "Cl6": {"Vzz_1e21_V_per_m2": 7.46, "asymmetry": 0.55, "Vzz_axis": "towards a neighbouring Pu", "isotope": "35Cl", "quadrupole_coupling_size_MHz": 14.7, "highest_NQR_line_MHz": 7.73}, "Cl7": {"Vzz_1e21_V_per_m2": 8.95, "asymmetry": 0.02, "Vzz_axis": "towards a neighbouring Pu", "isotope": "35Cl", "quadrupole_coupling_size_MHz": 17.7, "highest_NQR_line_MHz": 8.84}, "Cl8": {"Vzz_1e21_V_per_m2": 46.9, "asymmetry": 0.22, "Vzz_axis": "along a (towards a neighbouring Cl)", "isotope": "35Cl", "quadrupole_coupling_size_MHz": 92.6, "highest_NQR_line_MHz": 46.6}}}, "ground_state": {"method": "r²SCAN+rVV10", "program": "dft", "energy_above_hull_meV_per_atom": 114, "magnetic_order": "ferromagnetic", "kind_of_order_is_decided_in_this_method": false}, "notes_on_the_results": {"notes": ["In 10²¹ V/m², Vzz comes out as +10.9 (asymmetry 0.43) at Pu. That isn't given as a value, since the f shell may be partly filled, and this calculation can't be relied on for which of its orbitals are filled.", "By Löwdin's projections, Cl2's p orbital along the axis of Vzz holds 1.16 electrons, and the two across it 1.91 each on average; Cl3's p orbital along the axis of Vzz holds 1.07 electrons, and the two across it 1.94 each on average; Cl5's p orbital along the axis of Vzz holds 1.09 electrons, and the two across it 1.95 each on average. These counts move charge from anions to cations, so they compare only between sites with like neighbours, and to about 0.03 electron. In our tests such counts followed large changes of a gradient, but not always those of about 10%.", "At Cs, a coarser mesh of k-points may change the gradient by up to a quarter, or by 0.04 × 10²¹ V/m² where it is small.", "The remaining notes are on the crystal's structure and ground state.", "The crystal's relaxation moved far from the starting structure.", "The ground state's moments on plutonium are the spins alone, without the orbital moments that spin–orbit coupling brings. The real moments on plutonium, and their order, may be quite different, or they may vanish.", "The magnetic order is undecided, since the lowest states are too close to rank with confidence.", "r²SCAN puts the filled 5f levels of plutonium too high and the empty ones too low, which can close a gap, and then makes its magnetic order unreliable. Such salts are usually insulators, so the real crystal may well have a gap."]}, "run_times": {"this_property": ["r²SCAN+rVV10 single point with electric field gradients, 2 runs (16 atoms, spin-polarised): 5.6 min (420 k-points) and 6.0 min (216 k-points) on 16 vCPUs (Intel Xeon).", "r²SCAN+rVV10 single point (16 atoms, 216 k-points, spin-polarised): 7.5 min on 16 vCPUs (Intel Xeon).", "Together these used 5.1 vCPU-hours."]}}